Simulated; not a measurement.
{"series": "Core levels after adsorption of the methylchlorosilanes on amorphous HfO₂ with 6.7 OH per nm²", "what_changes": "the number of Cl", "about": "These values are gathered from the members' own records, and the series may have further members that aren't given here. A pair of members is compared in the methods that have both. The methods disagree on it if two put it in opposite orders, each by more than any stated margin, and it's otherwise too close to tell if one is within that margin. Signs are counted likewise. A percentage is null where the mean size is within the margin. Agreement between methods doesn't show that they're right.", "quantities": [{"quantity": "Si 2p3/2 binding energy from the clean face's vacuum level, in eV", "methods_and_checks": ["Plane-wave PAW DFT in VASP 6.6.1, as the difference of total energies with and without a core hole, corrected on a surface for the hole's periodic images. Each functional takes the same structure, which r²SCAN+rVV10 in our DFT code relaxed, mostly from a learned potential's proposal. Each element's binding energies are tied to one measured line, so the functionals' agreement on their size shows little, and it's their changes between members that test them. The runs have a frozen core, and on our test molecules r²SCAN's 2p shifts of Al, Si, P and S were on average 6 to 7% larger than all-electron PySCF's, by up to 0.6 eV, and some metals' were off by as large a share or more. A small shift whose initial- and final-state parts nearly cancel can be off by a larger one. A member with unlike atoms of an element gives the sort that its note names. Unless the quantity names an element, that atom can be of another element from one member to the next, as the one that binds comes first. Outside metals each face has its own zero, its vacuum level, so a change of binding energy between faces includes that of their potentials, and spectra wouldn't show it as it stands. Members can differ in their site and coverage, and their own records have the known errors."], "members": [{"member": "SiMe3Cl", "note": "2p3/2 of Si in SiMe3Cl, bonded to 3 C and Cl; its sort is unchecked against measurements", "r²SCAN": 106.22, "HSE06": 106.27, "PBEsol": 106.12}, {"member": "SiMe2Cl2", "note": "2p3/2 of Si in SiMe2Cl2, bonded to 2 C and 2 Cl, and to O of the surface; its sort is unchecked against measurements", "r²SCAN": 106.37, "HSE06": 106.48, "PBEsol": 106.23}, {"member": "SiMeCl3", "note": "2p3/2 of Si in SiMeCl3, bonded to C and 3 Cl, and to O of the surface; its sort is unchecked against measurements", "r²SCAN": 107.19, "HSE06": 107.31, "PBEsol": 107.0}, {"member": "SiCl4", "note": "2p3/2 of Si in SiCl4, bonded to 4 Cl, and to 2 O of the surface; its sort is unchecked against measurements", "r²SCAN": 107.71, "HSE06": 107.83, "PBEsol": 107.44}], "agreement": {"margin": 0.1, "all methods": {"on_each_member's_sign": {"agree": 4, "disagree": 0}, "on_each_pair's_order": {"agree": 6, "disagree": 0}}, "HSE06 against r²SCAN": {"on_each_member's_sign": {"agree": 4, "disagree": 0}, "on_each_pair's_order": {"agree": 6, "disagree": 0}, "mean_difference": 0.1, "mean_absolute_difference_as_percent_of_the_mean_size": 0.1, "mean_absolute_difference_in_changes_between_members_as_percent_of_their_mean_size": 4.2}, "PBEsol against r²SCAN": {"on_each_member's_sign": {"agree": 4, "disagree": 0}, "on_each_pair's_order": {"agree": 6, "disagree": 0}, "mean_difference": -0.175, "mean_absolute_difference_as_percent_of_the_mean_size": 0.2, "mean_absolute_difference_in_changes_between_members_as_percent_of_their_mean_size": 10.6}}}, {"quantity": "shift of the named atom's line from the free molecule's, in eV", "methods_and_checks": ["Plane-wave PAW DFT in VASP 6.6.1, as the difference of total energies with and without a core hole, corrected on a surface for the hole's periodic images. Each functional takes the same structure, which r²SCAN+rVV10 in our DFT code relaxed, mostly from a learned potential's proposal. Each element's binding energies are tied to one measured line, so the functionals' agreement on their size shows little, and it's their changes between members that test them. The runs have a frozen core, and on our test molecules r²SCAN's 2p shifts of Al, Si, P and S were on average 6 to 7% larger than all-electron PySCF's, by up to 0.6 eV, and some metals' were off by as large a share or more. A small shift whose initial- and final-state parts nearly cancel can be off by a larger one. A member with unlike atoms of an element gives the sort that its note names. Unless the quantity names an element, that atom can be of another element from one member to the next, as the one that binds comes first. Outside metals each face has its own zero, its vacuum level, so a change of binding energy between faces includes that of their potentials, and spectra wouldn't show it as it stands. Members can differ in their site and coverage, and their own records have the known errors."], "members": [{"member": "SiMe3Cl", "note": "2p3/2 of Si in SiMe3Cl, bonded to 3 C and Cl; counted from free SiMe3Cl's Si bonded to 3 C and Cl; its sort is unchecked against measurements", "r²SCAN": -0.7, "HSE06": -0.68, "PBEsol": -0.78}, {"member": "SiMe2Cl2", "note": "2p3/2 of Si in SiMe2Cl2, bonded to 2 C and 2 Cl, and to O of the surface; counted from free SiMe2Cl2's Si bonded to 2 C and 2 Cl; its sort is unchecked against measurements", "r²SCAN": -1.69, "HSE06": -1.64, "PBEsol": -1.75}, {"member": "SiMeCl3", "note": "2p3/2 of Si in SiMeCl3, bonded to C and 3 Cl, and to O of the surface; counted from free SiMeCl3's Si bonded to C and 3 Cl; its sort is unchecked against measurements", "r²SCAN": -1.96, "HSE06": -1.91, "PBEsol": -2.01}, {"member": "SiCl4", "note": "2p3/2 of Si in SiCl4, bonded to 4 Cl, and to 2 O of the surface; counted from free SiCl4's Si bonded to 4 Cl; its sort is unchecked against measurements", "r²SCAN": -2.49, "HSE06": -2.45, "PBEsol": -2.55}], "agreement": {"margin": 0.1, "all methods": {"on_each_member's_sign": {"agree": 4, "disagree": 0}, "on_each_pair's_order": {"agree": 6, "disagree": 0}}, "HSE06 against r²SCAN": {"on_each_member's_sign": {"agree": 4, "disagree": 0}, "on_each_pair's_order": {"agree": 6, "disagree": 0}, "mean_difference": 0.04, "mean_absolute_difference_as_percent_of_the_mean_size": 2.3, "mean_absolute_difference_in_changes_between_members_as_percent_of_their_mean_size": 1.8}, "PBEsol against r²SCAN": {"on_each_member's_sign": {"agree": 4, "disagree": 0}, "on_each_pair's_order": {"agree": 6, "disagree": 0}, "mean_difference": -0.0625, "mean_absolute_difference_as_percent_of_the_mean_size": 3.7, "mean_absolute_difference_in_changes_between_members_as_percent_of_their_mean_size": 1.6}}}, {"quantity": "Cl 2p3/2 binding energy from the clean face's vacuum level, in eV", "methods_and_checks": ["Plane-wave PAW DFT in VASP 6.6.1, as the difference of total energies with and without a core hole, corrected on a surface for the hole's periodic images. Each functional takes the same structure, which r²SCAN+rVV10 in our DFT code relaxed, mostly from a learned potential's proposal. Each element's binding energies are tied to one measured line, so the functionals' agreement on their size shows little, and it's their changes between members that test them. The runs have a frozen core, and on our test molecules r²SCAN's 2p shifts of Al, Si, P and S were on average 6 to 7% larger than all-electron PySCF's, by up to 0.6 eV, and some metals' were off by as large a share or more. A small shift whose initial- and final-state parts nearly cancel can be off by a larger one. A member with unlike atoms of an element gives the sort that its note names. Unless the quantity names an element, that atom can be of another element from one member to the next, as the one that binds comes first. Outside metals each face has its own zero, its vacuum level, so a change of binding energy between faces includes that of their potentials, and spectra wouldn't show it as it stands. Members can differ in their site and coverage, and their own records have the known errors."], "members": [{"member": "SiMe3Cl", "note": "2p3/2 of Cl in SiMe3Cl, bonded to Si, and to Hf of the surface; its sort is unchecked against measurements", "r²SCAN": 204.66, "HSE06": 204.65, "PBEsol": 204.56}, {"member": "SiMe2Cl2", "note": "2p3/2 of Cl in SiMe2Cl2, bonded to Si, and to Hf of the surface; its sort is unchecked against measurements", "r²SCAN": 202.93, "HSE06": 202.91, "PBEsol": 202.93}, {"member": "SiMeCl3", "note": "2p3/2 of Cl in SiMeCl3, bonded to Si, and to Hf of the surface; its sort is unchecked against measurements", "r²SCAN": 203.38, "HSE06": 203.39, "PBEsol": 203.4}, {"member": "SiCl4", "note": "2p3/2 of Cl in SiCl4, bonded to Si, and to Hf of the surface; its sort is unchecked against measurements", "r²SCAN": 203.11, "HSE06": 203.13, "PBEsol": 203.12}], "agreement": {"margin": 0.1, "all methods": {"on_each_member's_sign": {"agree": 4, "disagree": 0}, "on_each_pair's_order": {"agree": 6, "disagree": 0}}, "HSE06 against r²SCAN": {"on_each_member's_sign": {"agree": 4, "disagree": 0}, "on_each_pair's_order": {"agree": 6, "disagree": 0}, "mean_difference": 0.0, "mean_absolute_difference_as_percent_of_the_mean_size": 0.0, "mean_absolute_difference_in_changes_between_members_as_percent_of_their_mean_size": 2.6}, "PBEsol against r²SCAN": {"on_each_member's_sign": {"agree": 4, "disagree": 0}, "on_each_pair's_order": {"agree": 6, "disagree": 0}, "mean_difference": -0.0175, "mean_absolute_difference_as_percent_of_the_mean_size": 0.0, "mean_absolute_difference_in_changes_between_members_as_percent_of_their_mean_size": 6.8}}}, {"quantity": "C 1s binding energy from the clean face's vacuum level, in eV", "methods_and_checks": ["Plane-wave PAW DFT in VASP 6.6.1, as the difference of total energies with and without a core hole, corrected on a surface for the hole's periodic images. Each functional takes the same structure, which r²SCAN+rVV10 in our DFT code relaxed, mostly from a learned potential's proposal. Each element's binding energies are tied to one measured line, so the functionals' agreement on their size shows little, and it's their changes between members that test them. The runs have a frozen core, and on our test molecules r²SCAN's 2p shifts of Al, Si, P and S were on average 6 to 7% larger than all-electron PySCF's, by up to 0.6 eV, and some metals' were off by as large a share or more. A small shift whose initial- and final-state parts nearly cancel can be off by a larger one. A member with unlike atoms of an element gives the sort that its note names. Unless the quantity names an element, that atom can be of another element from one member to the next, as the one that binds comes first. Outside metals each face has its own zero, its vacuum level, so a change of binding energy between faces includes that of their potentials, and spectra wouldn't show it as it stands. Members can differ in their site and coverage, and their own records have the known errors."], "members": [{"member": "SiMe3Cl", "note": "1s of C in SiMe3Cl, bonded to 3 H and Si; its sort is unchecked against measurements", "r²SCAN": 289.2, "HSE06": 289.24, "PBEsol": 289.18}, {"member": "SiMe2Cl2", "note": "1s of C in SiMe2Cl2, bonded to 3 H and Si; its sort is unchecked against measurements", "r²SCAN": 288.95, "HSE06": 289.01, "PBEsol": 288.96}, {"member": "SiMeCl3", "note": "1s of C in SiMeCl3, bonded to 3 H and Si; its sort is unchecked against measurements", "r²SCAN": 289.05, "HSE06": 289.11, "PBEsol": 289.06}], "agreement": {"margin": 0.1, "all methods": {"on_each_member's_sign": {"agree": 3, "disagree": 0}, "on_each_pair's_order": {"agree": 2, "disagree": 0, "too_close_to_tell": 1}}, "HSE06 against r²SCAN": {"on_each_member's_sign": {"agree": 3, "disagree": 0}, "on_each_pair's_order": {"agree": 2, "disagree": 0, "too_close_to_tell": 1}, "mean_difference": 0.0533, "mean_absolute_difference_as_percent_of_the_mean_size": 0.0, "mean_absolute_difference_in_changes_between_members_as_percent_of_their_mean_size": 8.0}, "PBEsol against r²SCAN": {"on_each_member's_sign": {"agree": 3, "disagree": 0}, "on_each_pair's_order": {"agree": 2, "disagree": 0, "too_close_to_tell": 1}, "mean_difference": 0.0, "mean_absolute_difference_as_percent_of_the_mean_size": 0.0, "mean_absolute_difference_in_changes_between_members_as_percent_of_their_mean_size": 12.0}}}, {"quantity": "shift from the substrate's own line, of a surface atom that the species has changed, in eV", "methods_and_checks": ["Plane-wave PAW DFT in VASP 6.6.1, as the difference of total energies with and without a core hole, corrected on a surface for the hole's periodic images. Each functional takes the same structure, which r²SCAN+rVV10 in our DFT code relaxed, mostly from a learned potential's proposal. Each element's binding energies are tied to one measured line, so the functionals' agreement on their size shows little, and it's their changes between members that test them. The runs have a frozen core, and on our test molecules r²SCAN's 2p shifts of Al, Si, P and S were on average 6 to 7% larger than all-electron PySCF's, by up to 0.6 eV, and some metals' were off by as large a share or more. A small shift whose initial- and final-state parts nearly cancel can be off by a larger one. A member with unlike atoms of an element gives the sort that its note names. Unless the quantity names an element, that atom can be of another element from one member to the next, as the one that binds comes first. Outside metals each face has its own zero, its vacuum level, so a change of binding energy between faces includes that of their potentials, and spectra wouldn't show it as it stands. Members can differ in their site and coverage, and their own records have the known errors."], "members": [{"member": "SiMe3Cl", "note": "4f7/2 of surface Hf bonded to 6 O, and to Cl of the species; its sort is unchecked against measurements", "r²SCAN": 0.27, "HSE06": 0.29, "PBEsol": 0.24}, {"member": "SiMe2Cl2", "note": "4f7/2 of surface Hf bonded to 6 O, and to Cl of the species; its sort is unchecked against measurements", "r²SCAN": 0.71, "HSE06": 0.76, "PBEsol": 0.64}, {"member": "SiMeCl3", "note": "4f7/2 of surface Hf bonded to 6 O, and to Cl of the species; its sort is unchecked against measurements", "r²SCAN": 0.72, "HSE06": 0.77, "PBEsol": 0.65}, {"member": "SiCl4", "note": "4f7/2 of surface Hf bonded to 6 O, and to Cl of the species; its sort is unchecked against measurements", "r²SCAN": 0.56, "HSE06": 0.6, "PBEsol": 0.51}], "agreement": {"margin": 0.1, "all methods": {"on_each_member's_sign": {"agree": 4, "disagree": 0}, "on_each_pair's_order": {"agree": 5, "disagree": 0, "too_close_to_tell": 1}}, "HSE06 against r²SCAN": {"on_each_member's_sign": {"agree": 4, "disagree": 0}, "on_each_pair's_order": {"agree": 5, "disagree": 0, "too_close_to_tell": 1}, "mean_difference": 0.04, "mean_absolute_difference_as_percent_of_the_mean_size": 7.1, "mean_absolute_difference_in_changes_between_members_as_percent_of_their_mean_size": 6.7}, "PBEsol against r²SCAN": {"on_each_member's_sign": {"agree": 4, "disagree": 0}, "on_each_pair's_order": {"agree": 5, "disagree": 0, "too_close_to_tell": 1}, "mean_difference": -0.055, "mean_absolute_difference_as_percent_of_the_mean_size": 9.7, "mean_absolute_difference_in_changes_between_members_as_percent_of_their_mean_size": 9.3}}}]}